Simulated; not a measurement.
{"formula": "Al2Te2O7", "space_group": "C2/c", "property": "elastic stiffness", "method": {"name": "r²SCAN, from the stresses under small strains with the atoms relaxed, at 0 K", "program": "dft", "known_error": "In our tests of r²SCAN on semiconductors and insulators without moments, the bulk modulus was typically 6% from the measured one (167 crystals), and the shear modulus 4%, mostly too high (57)."}, "notes": ["The values leave out spin–orbit coupling.", "The remaining notes are on the crystal's structure and ground state.", "The gap in r²SCAN is typically 20 to 30% too narrow, by our tests."], "caution": "Some of these results are doubtful; see the notes after them.", "structure": {"cell": {"a": 7.378, "b": 7.46, "c": 11.446, "beta": 96.55}, "sites": [["Al", "8f", 0.0634, 0.1721, 0.488], ["Te", "8f", 0.2194, 0.4824, 0.1914], ["O", "4e", 0, 0.5909, 0.25], ["O", "8f", 0.0673, 0.048, 0.915], ["O", "8f", 0.0819, 0.3181, 0.0986], ["O", "8f", 0.2166, 0.3052, 0.5928]], "relaxed_in": "r²SCAN", "starting_structure": "a calculated one from the Alexandria database"}, "values": {"bulk_modulus_GPa": null, "shear_modulus_GPa": null, "young_modulus_GPa": null, "poisson_ratio": null, "elastically_stable": null, "elastic_constants_GPa": null, "density_g_per_cm3": 4.47}, "ground_state": {"method": "r²SCAN", "program": "dft", "energy_above_hull_meV_per_atom": 93, "magnetic_order": "none"}, "notes_on_the_results": {"notes": ["A strain of about 1% moves atoms by up to 0.23 Å, too far for the stresses to be taken as linear in it, so there are no reliable elastic constants. The crystal is very soft along that motion, or unstable. Atoms of the site O3, counting that element's sites in the structure's order, move furthest, one of them roughly along [11−1], under the strain ε₂ = −1%, ε₄ = +1.5% (x along a and y in the plane of a and b).", "A linear fit to the stresses all the same gives, in GPa, C₁₁ = 157, C₁₂ = 45.5, C₁₃ = 41.8, C₂₂ = 124, C₂₃ = 31.3, C₃₃ = 53.3, C₄₄ = 30.0, C₅₅ = 57.6, C₆₆ = 44.9, C₁₅ = −35.5, C₂₅ = 6.0, C₃₅ = −20.4, C₄₆ = 0.5 (atoms relaxed under strains of about 1%, x along a and y in the plane of a and b). Hill's mean of those gives a bulk modulus of 53.3 GPa and a shear modulus of 36.0 GPa. These numbers may be far off, and don't count as results."]}, "run_times": {"this_property": ["r²SCAN relaxation in a fixed cell for the elastic constants, 8 runs (22 atoms, 64 k-points): from 15 s (8 steps) to 39 s (10 steps) on 16 vCPUs, summing to 3.2 min."]}}